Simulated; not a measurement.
{"formula": "VAu2", "space_group": "Immm", "property": "relaxed structure and ground state", "method": {"name": "PBE", "program": "VASP 6.6.1", "in_general": "The crystal is relaxed with density functional theory in VASP, a plane-wave PAW code, using PBE, a GGA functional, with spin. DFT starts from a learned potential's guess (PET-MAD or PET-OMat) where that lies near the starting structure, and from the starting structure too where the guess goes far. A few collinear magnetic orders are tried wherever a moment survives, and the relaxation keeps the starting symmetry unless such an order lowers it. All this is at 0 K, for perfectly ordered crystals, without zero-point energy, spin–orbit coupling, a Hubbard U or long-range dispersion forces. VASP gives the energies, forces and stresses, and our own optimiser moves the atoms and the cell, with the stress corrected for the finite cutoff.", "caveats": ["It is sometimes given in Amm2, a subgroup of this structure's Cmcm."]}, "caution": "Some of these results are doubtful; see the notes after them.", "structure": {"cell": {"a": 3.134, "b": 3.756, "c": 8.551}, "sites": [["V", "2a", 0, 0, 0], ["Au", "4i", 0, 0, 0.3364]], "relaxed_in": "PBE", "starting_structure": "a measured one from the Crystallography Open Database", "before_relaxation": {"space_group": "Cmcm", "cell": {"a": 8.482, "b": 4.81, "c": 4.684}, "sites": [["V", "4c", 0, 0.22, 0.25], ["Au", "8g", 0.17, 0.72, 0.25]]}}, "values": {"volume_Å3_per_atom": 16.78, "density_g_per_cm3": 14.68, "formation_energy_eV_per_atom": -0.04, "band_gap_eV": 0.0, "magnetic_order": "antiferromagnetic", "net_spin_moment_μB_per_formula_unit": 0.0, "largest_atomic_spin_moment_μB": 1.93}, "measured": ["The calculation began from the structure of COD 1510476 (Zeitschrift für Metallkunde 53, 433, 1962)."], "notes_on_the_results": {"notes": ["Relaxed VAu₂: space group Immm, 3 atoms in the primitive cell, 16.78 Å³ per atom, 14.68 g/cm³", "The crystal began in space group Cmcm with 6 atoms in the primitive cell, and ended within 0.03 Å of this higher symmetry.", "Neighbours: V has 10 Au (8 at 2.82 and 2 at 2.88 Å) and 2 V at 3.13 Å [cuboctahedron]. Au has 7 Au (1 at 2.80, 4 at 2.86 and 2 at 3.13 Å) and 5 V (4 at 2.82 and 1 at 2.88 Å) [cuboctahedron].", "DFT ends in this structure both from the starting structure and from a learned potential's guess.", "Formation energy: −0.040 eV per atom, from bcc V (space group Im-3m) and fcc Au (space group Fm-3m).", "Magnetism: antiferromagnetic, with no net moment. Spins are opposed in all of the V–V pairs at 3.13 Å and in none at 3.76 Å. The spins form alternating (1 0 −1) layers, 2.9 Å apart. The moments within atomic spheres, whose radii are about 0.4 of each atom's shortest bond and so grow with it, are V ±1.93 μB.", "This is the lowest state found from 11 collinear starts. On the structure relaxed from parallel spins, rougher runs with fewer k-points give the states these energies in meV per V, by the share of V–V pairs that are opposed: this order (half at 3.28 Å, half at 3.55 Å, all at 4.83 Å and half at 4.95 Å), −91; half at 3.28 Å, half at 3.55 Å, 3/4 at 4.83 Å and 5/8 at 4.95 Å, −85; none at 3.28 Å, none at 3.55 Å, none at 4.83 Å and all at 4.95 Å, −79; half at 3.28 Å, half at 3.55 Å, half at 4.83 Å and 3/4 at 4.95 Å, −73; all at 3.28 Å, none at 3.55 Å, half at 4.83 Å and half at 4.95 Å, −58; parallel, 0. With each relaxed and with the full k-points, this state lies 112 meV per V below parallel spins. The list leaves out further states, from −64 up.", "By our own fit to the orders' energies, the couplings compete. So a non-collinear order, which this search leaves out, may be lower.", "Band gap (PBE): none, so it is a metal. The density of states at the Fermi level, averaged over about 0.1 eV, is 0.80 per eV per atom."], "on_the_method": {"caveats": ["By our own fit to the orders' energies, the couplings compete. So a non-collinear order, which this search leaves out, may be lower."]}}, "run_times": {"this_calculation": ["VASP, PBE single point, 18 runs: from 23 s (6 atoms, 240 k-points, light settings) to 12 min (6 atoms, 480 k-points, spin-polarised) on 16 vCPUs, summing to 65 min.", "VASP, PBE single point (24 atoms, 84 k-points, spin-polarised, light settings): 12 min on 32 vCPUs (Intel Xeon).", "The learned potential PET-OMat, finite-difference Hessian to precondition DFT's relaxation, 7 runs: from 7 s (6 atoms) to 11 s (12 atoms) on 4 vCPUs, summing to 60 s.", "VASP, PBE relaxation, 7 runs (spin-polarised): from 2.5 min (6 atoms, 448 k-points, 2 steps) to 55 min (12 atoms, 96 k-points, 8 steps) on 16 vCPUs, summing to 2.3 h.", "VASP, PBE single point with band energies (6 atoms, 480 k-points, bands at 654 k-points, spin-polarised): 23 min on 16 vCPUs (AMD EPYC).", "Together these used 67 vCPU-hours."]}}